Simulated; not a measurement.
{"formula": "Ca2GeN2", "space_group": "P4_2/mbc", "property": "orbital make-up of the electronic states", "method": {"name": "r²SCAN, with Löwdin's projections of the states", "program": "our DFT code", "known_error": "In our tests on 61 crystals, our DFT code and VASP agreed within 0.05 eV on a centre and 1 point on a share nine times in ten, but another choice of orbitals often changes a share by 10 to 60% of itself, and typically moves a centre by 0.1 eV, or by 0.3 for an early metal's d and 0.7 for a metal's p."}, "notes": ["Our DFT code projects the states on free atoms' orbitals, made orthogonal by Löwdin's method, and our own script averages over energy, so counts and shares are approximate.", "A shell's centre is the mean energy of the middle 80% of its filled states, over all its element's atoms, and its marks are the means around their 10% and 90% points. Its count includes its share of the bonds, so a formally empty shell has one too.", "What a shell has below the lowest energy that is counted, as in the 2s bands of N, O and F, is left out, so its count can be short.", "Energies are from the Fermi level, and states are counted down to −12 eV, or −17 for Ge 4s. A shell may have gaps between its marks, so its centre is a mean and needn't be a level. Weight in a distant band can pull a mark far out, and the centre too.", "Densities of states are of both spins, and are converged to about 5%, except beside narrow peaks and in dips. Those at the Fermi level are averaged over about 0.1 eV, so beside a steep edge they take in its tail.", "The rest of the states lies in shells that aren't named, such as most elements' outer s, or in no orbital, as between the atoms. Most metals' empty p shells aren't projected on, so their neighbours' counts and shares take in part of that weight.", "The empty d shell of Ca is projected on for the shares, and not for the counts.", "The d shell of Ca is wide enough to take in part of the neighbours' states, so its weight at the Fermi level can be too high."], "caution": "The crystal's structure or ground state is in some doubt; see the notes after the results.", "structure": {"cell": {"a": 11.157, "c": 5.016}, "sites": [["Ca", "8h", 0.021, 0.35, 0], ["Ca", "8h", 0.1327, 0.9248, 0], ["Ge", "8h", 0.2454, 0.6558, 0], ["N", "8h", 0.0898, 0.1358, 0], ["N", "8h", 0.1634, 0.5092, 0]], "relaxed_in": "r²SCAN", "starting_structure": "a measured one from the Crystallography Open Database"}, "values": {"filled_shells": {"Ge 4s": {"electrons_per_atom": 1.3, "centre_eV": -9.06, "lower_mark_eV": -15.1, "upper_mark_eV": -3.2}, "Ge 4p": {"electrons_per_atom": 2.1, "centre_eV": -3.7, "lower_mark_eV": -6.6, "upper_mark_eV": -1.3}, "N 2p": {"electrons_per_atom": 4.6, "centre_eV": -2.6, "lower_mark_eV": -4.8, "upper_mark_eV": -1.3}}, "states_at_the_fermi_level_per_eV_per_atom": 0.055, "mean_states_per_eV_per_atom_in_ranges_from_the_fermi_level": {"−1.5 to 0 eV": 0.26, "−0.3 to 0 eV": 0.065, "0 to 0.3 eV": 0.049, "0 to 1.5 eV": 0.063}, "shares_at_the_fermi_level_percent": {"N 2p": 41, "Ge 4p": 28, "Ca 3d": 16, "Ge 4s": 9, "the rest": 6}, "states_at_the_fermi_level_per_eV_per_atom_of_its_element": {"Ca 3d": 0.022, "Ge 4s": 0.024, "Ge 4p": 0.078, "N 2p": 0.056}}, "ground_state": {"method": "r²SCAN", "program": "our DFT code", "energy_above_hull_meV_per_atom": 0, "magnetic_order": "none"}, "notes_on_the_results": {"notes": ["Within 1.5 eV of the Fermi level the density of states, per eV and atom and averaged over about 0.1 eV, is highest (0.83) at the lower end of that range. Within 1.5 eV of the Fermi level it is lowest (0.040) at +0.05 eV.", "The remaining notes are on the crystal's structure and ground state.", "Learned potentials relaxed some other structures of this formula and put them higher, and DFT didn't calculate them, so one may still be lower.", "The ground state's bands, in r²SCAN, touch or overlap only slightly, and that functional can close a real gap."]}, "run_times": {"this_property": ["Our DFT code, r²SCAN single point with density of states, 2 runs (40 atoms, 112 k-points, 468-point k-mesh for the density of states): 93 s to 1.7 min each on 16 vCPUs (AMD EPYC).", "Of these, the runs added for the analysis of the shells (methods run: r²SCAN) used 27 vCPU-minutes.", "Of these, the runs added for the analysis of the Fermi level (methods run: r²SCAN) used 25 vCPU-minutes.", "A calculation may also rest on runs that weren't added for it."]}}